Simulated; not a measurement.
{"formula": "BaAuSn2", "space_group": "C2/c", "property": "Bader charges", "method": {"name": "r²SCAN, with Bader's analysis of the density", "program": "our DFT code", "known_error": "In our tests on over 100 crystals, our DFT code's and VASP's mean charges of an element differed by 0.01 e in the median, and by about 0.3 e at most, in perchlorates, where our DFT code's match a calculation with all the electrons."}, "notes": ["A Bader charge is not an oxidation state: in a salt it's usually smaller, and in an alloy it also counts how the atoms share the space.", "Our own script averages the atoms' charges, and gives any maximum of the density on a bond between two like atoms of a non-metal or metalloid to those atoms.", "Electrons between the atoms, as in an electride, count as an atom's unless the density has a maximum there.", "The values leave out spin–orbit coupling."], "structure": {"cell": {"a": 6.712, "b": 11.867, "c": 6.494, "beta": 114.47}, "sites": [["Ba", "4e", 0, 0.1159, 0.25], ["Au", "4e", 0, 0.7868, 0.25], ["Sn", "8f", 0.0923, 0.3851, 0.0748]], "relaxed_in": "r²SCAN", "starting_structure": "a calculated one from the Alexandria database"}, "values": {"mean_charges_e": {"Ba": 1.27, "Au": -1.03, "Sn": -0.12}, "mean_basin_volumes_Å3": {"Ba": 28.4, "Au": 29.4, "Sn": 29.9}}, "ground_state": {"method": "r²SCAN", "program": "our DFT code", "energy_above_hull_meV_per_atom": 49, "magnetic_order": "none"}, "notes_on_the_results": {"notes": ["The remaining notes are on the crystal's structure and ground state.", "The crystal lies 49 meV per atom above another structure of this formula, one built by analogy with a form of BaCuSn₂, in space group Cmcm."]}, "run_times": {"this_property": ["Our DFT code, r²SCAN single point with Bader charges (8 atoms, 420 k-points): 12 s on 16 vCPUs (Intel Xeon)."]}}